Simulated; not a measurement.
{"formula": "Hf9W4Se", "space_group": "P6_3/mmc", "property": "barrier to an atom's migration", "of": {"atom": "Se", "mechanism": "interstitial", "path": "the easiest that leads in all three directions"}, "method": {"name": "r²SCAN in a supercell, on paths from nudged elastic bands in the learned potential PET-MAD", "program": "The DFT code, with UPET 0.3.1 and ASE 3.30 for the paths", "known_error": ""}, "notes": ["The barrier is the least energy, above the lowest form of one isolated interstitial, at which the hops that were found join into one network in three directions. The energy to make the interstitial, its binding to other defects, and zero-point motion are left out.", "The supercell has 84 atoms and repeats every 12.3 Å, with the crystal's lattice held. The interstitial is neutral, since the crystal is a metal.", "The potential's own figures, the hops' lengths and the size corrections come from structures that the learned potential PET-MAD relaxed and DFT didn't. The potential was trained on r²SCAN.", "Each energy has its own size correction, for the strain between the defect and its periodic copies, which the potential finds in a cell of 168 atoms.", "The search follows a limited number of forms and hops, and can miss a lower path.", "Fixed settings of the search for hops, unless a run says otherwise: BFGS relaxes the defect's forms to 0.015 eV/Å or for 150 steps, whichever comes first. Each hop is first relaxed halfway along, in up to 5 of the roomiest ways past the atoms in between. Only hops that may bear on a barrier, and a few more, get a band, by one of those ways. Another way gets one only if its middle lies below that band's top, so a lower way can be missed. A band starts with 5 to 9 images between its ends, and has springs of 1 eV/Å² and the improved tangent. FIRE moves it to 0.3 eV/Å or for 25 steps, and then, with its top image climbing and looser limits for the others, to 0.04 eV/Å or for 80 steps. A band that passes a resting place is split there. A top image that hasn't settled is then moved on its own, by BFGS. A hop is given up if its ends relax to other places, if over 0.12 eV/Å is left on its top image, or if an atom jumps over 2.2 Å between images. In a larger cell BFGS relaxes each form and saddle to 0.01 eV/Å or for 110 steps, with a saddle kept from moving along its unstable mode, or along its band if none is found. It counts as lost there if its fastest atom's distance to one of its 4 nearest neighbours changes by over 0.3 Å. Any band still running 120 minutes into the search is stopped, and so is any relaxation at 180 minutes.", "Fixed settings of the denser bands in PET-MAD: up to 12 hops that still have no saddle, and may decide the easiest path or the barrier that was asked for, get such bands from two starts, and keep the lower. Those have 7 to 35 images between their ends, whatever number the run has set, and springs of 5 eV/Å². FIRE moves them whole for up to 250 steps, and only then do their top images climb, by BFGS. They are given up 220 minutes into the search, and in this potential the search's other two limits on time are 180 minutes longer than usual.", "Fixed settings of DFT's correction of a hop: it takes up to 10 quasi-Newton steps, which start from the potential's force constants and move no atom over 0.2 Å. They end once the next is predicted to change the energy by under 0.02 eV, or 0.06 after the last that is allowed, and that change is added. A saddle whose first forces reach 0.15 eV/Å (rms) is also tested by a step off it, if any step is left.", "The values leave out spin–orbit coupling."], "values": {"barrier_in_all_three_directions_eV": 2.73, "hops_calculated_in_DFT": [{"between": "form A and form B", "length_Å": 2.65, "direction": "along ⟨2 −2 1⟩", "saddle_above_the_lowest_form_eV": 2.53}, {"between": "form A and form A", "length_Å": 2.66, "direction": "along c", "saddle_above_the_lowest_form_eV": 2.73}], "neighbours_of_the_moving_atom": {"at_the_limiting_saddle": "3 Hf at 2.36 to 2.59 Å and 1 W at 2.60 Å", "nearest_other_atom_there": "Hf at 2.90 Å", "nearest_Hf_there_had_they_not_moved": "1.61 to 2.67 Å"}, "size_correction_in_the_barrier_eV": 0.02, "by_the_learned_potential_alone": {"barrier_in_all_three_directions_eV": 2.51, "energies_along_the_limiting_hop_without_size_correction_eV": [0.01, 0.52, 1.7, 2.49, 1.68, 0.51, 0.0], "limiting_hop_bows_by_Å": 0.8}}, "structure": {"cell": {"a": 8.726, "c": 8.628}, "sites": [["Hf", "6h", 0.5441, 0.0882, 0.25], ["Hf", "12k", 0.1932, 0.3864, 0.0481], ["W", "2a", 0, 0, 0], ["W", "6h", 0.8901, 0.7802, 0.25], ["Se", "2c", "1/3", "2/3", 0.25]], "relaxed_in": "r²SCAN", "starting_structure": "a calculated one from the Materials Project"}, "ground_state": {"method": "r²SCAN", "program": "dft", "energy_above_hull_meV_per_atom": 6, "magnetic_order": "none"}, "notes_on_the_results": {"notes": ["As the potential relaxes it, without DFT, the interstitial can rest in several forms. Form A is at (0.67, 0.33, 0.10), with 6 Hf at 2.53 to 2.58 Å, 3 W at 3.69 Å and 1 Se at 3.09 Å. Form B, which is 0.35 eV higher, is at (0.00, 0.50, 0.00), with 6 Hf at 2.55 Å, 6 W at 3.79 to 4.38 Å and 2 Se at 3.42 Å.", "On the potential's interstitial and saddle, r²SCAN found forces of 0.11 eV/Å (rms). Relaxing them in r²SCAN moved atoms by up to 0.08 Å. That took 1 step for the interstitial and 1 step for the saddle.", "The easiest path, which crosses the crystal in the ab plane, takes 2.53 eV, by a calculation that rests partly on structures which only the potential relaxed.", "In the supercell the potential has 2.47 eV for the saddle that limits its own easiest path, and on the same structures, with no atom moved, a second potential, PET-OMat, has 2.20 eV."]}, "run_times": {"this_property": ["The learned potential PET-MAD, relaxations and nudged elastic bands for an interstitial's hops, then single points of the smaller cell in PET-OMat (85 atoms, at least 2 paths, minima and saddles relaxed again with 169 atoms): 3.4 min on 16 vCPUs (AMD EPYC).", "The learned potential PET-MAD, finite-difference Hessian to precondition DFT's steps, 3 runs (85 atoms): 91 s to 1.7 min each on 4 vCPUs (AMD EPYC), summing to 4.7 min.", "r²SCAN single point, 6 runs (85 atoms, 50 k-points): 4.6 to 12 min each on 16 vCPUs, summing to 43 min.", "Together these used 13 vCPU-hours."]}}